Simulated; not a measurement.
{"step": "SiFI3* → SiFI2* + I*", "face": "NiSi(010)", "about": "Part of a network of reactions for the thermal atomic layer deposition of NiSi on itself. The slab was cut from the crystal at rev-vdW-DF2's lattice (a = 5.156, b = 3.364, c = 5.600 Å), and is 6.7 Å thick, with its lowest 40% of atoms held and Ni and Si outermost. In rev-vdW-DF2 its surface energy is 16% above that of the lowest face that was tried, (111), at chemical potentials midway between those of the film's equilibria with its two neighbouring solids. In rev-vdW-DF2's tests of this slab with Cl, CO and an adatom, a finer k-mesh than the energies' moved an energy of adsorption by up to 0.01 eV (0.9%), a wider cell (where the site was the same) by 0.05 eV (3.9%), and more held layers by 0.03 eV (2.3%), where the percentages are of those energies' mean size. Large adsorbates in the wide cell also shift the top atoms sideways, by up to 0.5 Å, which those tests don't cover. ", "method": "Plane-wave PAW DFT in our DFT code. rev-vdW-DF2 made the structures and vibrations, from starts that learned potentials proposed, and r²SCAN+rVV10, optB88-vdW and RPBE are single points on those structures. optB88-vdW is close kin to rev-vdW-DF2, so their agreement shows little, and RPBE has no dispersion, so it binds large fragments too weakly. A star marks what is adsorbed. Each fragment is alone in its cell on a clean face, where a film that grows is crowded and rough. Energies are electronic, with no zero-point energy unless they say so. The slab is Ni40Si40, with its lowest 32 atoms held, in a cell of 1.16 nm² by 25 Å, with a dipole correction. Its k-mesh is 2×2 shifted for structures and 3×3 shifted for energies, which are extrapolated from a Gaussian smearing of 0.2 eV. Each energy had a search for lower electronic states. rev-vdW-DF2's also tested for a magnet, and the other methods have spin only where it found one. Wavenumbers are with the slab held still, so by the reduced mass the stretch of a bond to one of its atoms is too low, by up to about half where that atom is much the lighter. Reactants and products are each at their lowest found, and apart, from runs that aren't among those timed here. For a metal complex that any cycle doses, a whole silane, H2, O2, O3 and N2O, that is only among the forms in which it lands from the gas. Free molecules and solids were relaxed in rev-vdW-DF2 too, in cells and meshes of their own, and each method has one cutoff for them and the slab. Atoms count as bonded within 1.22 times the sum of their covalent radii plus 0.1 Å, and hollows of different stacking aren't told apart.", "search": "The learned potential PET-MAD began 18 scans and 40 guesses with the bonds half made, and refined the lowest. DFT tried 1 of the lowest paths, and a lower one may exist. Moves between sites and conformers are taken to be faster than the step. One calculator jumped between all these structures, which is the likely cause of any warning on its trajectory's energy.", "known_errors": ["Against 15 barriers of small molecules on Ru, Rh, Ir and NiAl, derived from measurements (three are those of functionals that match molecular beams, one of them RPBE), the mean absolute error was 0.41 eV (46% of the mean size) in rev-vdW-DF2, 0.50 (55%) in r²SCAN+rVV10, 0.35 (39%) in optB88-vdW and 0.16 (18%) in RPBE. On average rev-vdW-DF2 put the 7 from the gas 0.56 eV (77%) too low, the 5 splittings on the surface 0.29 eV (31%) too low and the 3 recombinations 0.28 eV (22%) too high. In rev-vdW-DF2, 29 differences between them of over 0.2 eV (0.87 on average) were 58% off, and 86% had the right sign. So rev-vdW-DF2 missed our pass mark (0.2 eV and 25%, with differences under 50% off and 85% right in sign). RPBE met it. Trends between faces are barely tested. No measured case had a halogen, a precursor or a large ligand, or was on Mo or a silicide.", "A random 162 steps were searched again on PET-MAD alone, about three times as hard and from another seed. In rev-vdW-DF2 its top was over 0.1 eV lower (about 14% of a typical barrier) in 24, and that much higher in 11. Only 10 of the lower ones were converged saddles that lead to the products, and those were at most 0.5 eV lower.", "As a test of the program alone, VASP made r²SCAN+rVV10 single points on the same structures for 1099 steps of smaller fragments without spin. Its barriers differed from our DFT code's by a mean 0.004 eV (0.6% of their mean size), and by at most 0.03."], "outcome": "On the lowest proposed path DFT found no saddle, and its start relaxed straight to the products. The top is no stationary point: DFT relaxed it with its reacting coordinates held where PET-MAD's path was highest, and with springs on any other bond within the adsorbate that was about to part. Its distances from the slab were held too, as a first relaxation slid away from that point or was otherwise unsound.", "top_above_the_free_molecule_eV": {"r²SCAN+rVV10": -1.29, "optB88-vdW": -1.35, "RPBE": 0.29, "signs": "differ, but only by RPBE's"}, "rates": {"about": "By transition-state theory, at kT/h over the highest in free energy of the top and the two sides, with no tunnelling, diffusion or count of equivalent paths. Where two fragments meet, a constant is per site, and is to be multiplied by both coverages. The adsorbate's atoms vibrate harmonically on a rigid slab, with imaginary modes and those under 50 cm⁻¹ raised to that, which understates the entropy of what is loosely bound.", "°C": [200, 300, 400], "backward": {"rev-vdW-DF2_zero_point_change_to_the_top_eV": -0.02, "rev-vdW-DF2_prefactor_over_the_top_at_300_°C_per_s": "6.0e+12", "log10_rate_constant_per_s": {"rev-vdW-DF2": [1.3, 3.3, 4.7], "r²SCAN+rVV10": [-1.6, 0.9, 2.7], "optB88-vdW": [1.8, 3.7, 5.1], "RPBE": [0.3, 2.5, 4.1], "range": [3.4, 2.8, 2.4], "range_without_RPBE": [3.4, 2.8, 2.4]}}}, "in_rev-vdW-DF2": {"apart": {"SiFI2*": "Si to 1 Ni; I to 1 Si (×2)", "I*": "I to 1 Ni and 2 Si"}, "along_the_path": {"top": {"eV_against_the_top_on_the_structures_mesh": 0.0, "parting_Si2–I4_Å": 3.0, "bonded": "I to 1 Ni and 1 Si (×2); I to 1 Ni"}, "after": {"eV_against_the_top_on_the_structures_mesh": -0.12, "parting_Si2–I4_Å": 3.69, "bonded": "I to 1 Si; I to 1 Ni and 1 Si; I to 1 Ni"}}, "at_the_top": {"bonds_to_the_slab_Å": {"I3–Si(s)": [2.76], "I3–Ni(s)": [2.79], "I4–Si(s)": [2.72], "I4–Ni(s)": [2.85], "I5–Ni(s)": [2.64]}, "own_bonds_Å": {"F1–Si2": 1.62, "Si2–I3": 3.1, "Si2–I4": 3.0, "Si2–I5": 2.68}, "bader_charge_e": -0.59, "bader_charges_e": {"F1": -0.86, "Si2": 1.21, "I3": -0.3, "I4": -0.32, "I5": -0.32}, "work_function_eV": {"clean": 5.01, "with_it": 4.93}, "d_band_centre_of_the_bonded_atoms_when_clean_eV": -1.77, "largest_move_of_a_slab_atom_Å": 0.22, "wavenumbers_cm-1": "33i 9 30 35 40 52 59 70 82 83 91 141 188 248 792", "structure_Å": "F1 0.00 0.00 4.84; Si2 0.02 -0.17 3.23; I3 -2.84 -0.50 2.10; I4 2.81 -0.47 2.14; I5 -0.17 2.43 2.58; Si(s) -1.12 -0.07 -0.02; Ni(s) -4.62 -0.95 -0.01; Si(s) 4.43 -0.10 -0.01; Ni(s) 1.00 -0.97 -0.01; Ni(s) 0.38 1.67 0.11"}}, "notes": ["SiFI3* has no energy, as it relaxed to SiFI2* + I*."], "doubts": ["Some of these results are doubtful; see the notes after them."], "notes_on_the_results": {"doubts": ["On PET-MAD the molecule broke as it landed in 18 of 112 tries, so it probably also has a faster way to split than this one."]}, "run_times": ["a search for a fragment's poses with the learned potential PET-MAD (85 atoms): 1,202 s on 16 vCPUs (Intel Xeon).", "a search for a step's saddles with the learned potential PET-MAD (85 atoms): 1,091 s on 16 vCPUs (AMD EPYC).", "rev-vdW-DF2 search for a saddle and its ends in our DFT code, with the learned potential PET-MAD choosing the steps (85 atoms): 372 s on 16 vCPUs (AMD EPYC).", "rev-vdW-DF2 relaxation of a slab in our DFT code (80 atoms): 40 s on 16 vCPUs (Intel Xeon).", "rev-vdW-DF2 single point on a slab in our DFT code, with a search for lower electronic states, 3 runs (80 to 85 atoms): 38 to 545 s each on 16 vCPUs (Intel Xeon).", "r²SCAN+rVV10 single point on a slab in our DFT code, with a search for lower electronic states, 2 runs (80 to 85 atoms): 450 to 477 s each on 16 vCPUs (Intel Xeon).", "optB88-vdW single point on a slab in our DFT code, with a search for lower electronic states, 2 runs (80 to 85 atoms): 35 to 65 s each on 16 vCPUs (AMD EPYC, Intel Xeon).", "RPBE single point on a slab in our DFT code, with a search for lower electronic states, 2 runs (80 to 85 atoms): 28 to 37 s each on 16 vCPUs (AMD EPYC).", "rev-vdW-DF2 relaxation of a held top in our DFT code, with the learned potential PET-MAD choosing the steps (85 atoms): 63 s on 16 vCPUs (AMD EPYC).", "rev-vdW-DF2 force constants of an adsorbate by finite differences in our DFT code (85 atoms): 352 s on 16 vCPUs (AMD EPYC)."]}